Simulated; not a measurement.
{"material": "amorphous Si₆₄Al₂₀Zr₁₆ oxide", "family": "silicate glasses and oxynitrides", "design": {"base": "Si", "second": "Al", "second_percent": 20, "third": "Zr", "third_percent": 16, "fourth": null, "fourth_percent": 0, "nitrogen": 0}, "nominal_atomic_percent": {"Al": 6.9, "O": 65.52, "Si": 22.07, "Zr": 5.52}, "method": "The learned potential PET-MAD-S 1.6 cooled 6 melts of about 100 atoms (starting temperature 3900 to 4400 K) at 87 to 98 K/ps, with its pressure corrected to DFT's, to 45% of their starting temperature, and then to 300 K in a few ps. r²SCAN+rVV10 then relaxed each glass's atoms and volume at 0 K. Springs kept the hot anions from pairing. So fast a quench leaves more disorder than a real glass has, and the composition may really crystallise or unmix. VASP then calculated the cells in r²SCAN+rVV10 at one k-point, without spin. A cell counts as relaxed if no force is over 0.15 eV/Å. A learned potential proposes how the ions follow a strain or a field, and directions in which it slides are pinned. That can leave one cell's modulus a fifth too high. The moduli are Voigt's averages, an upper bound. Neighbours are counted within 1.32 times the cation's usual distance to its three nearest anions, and their means are over the cations. The mean bond length averages each kind of bond's median. The formation energy is from the elements' crystals and molecules, whose runs had their own cutoff and k-meshes, with no correction. The electrons' responses are plain r²SCAN's. The spectrum is of independent electrons on a finer mesh, with the empty bands raised by HSE06's shift. Tauc's line is fitted where α is 30,000 to 200,000 per cm, and no gap is given where it ends well below the cells' lowest transitions. The index is at 633 nm, from ε∞ in a finite field, with that spectrum's dispersion.", "check_against_measurements": {"summary": "Against measurements on dense films and bulk glasses of oxides and oxynitrides, this method's mean error, and its root-mean-square error in a change, were: density 1% low and 5% (45 cases); Young's modulus 18% low and 21% (29 cases); index 1% high and 3% (34 cases); dielectric constant κ 3% low and 37% (76 cases); Tauc gap 13% low and 23% (31 cases, and 1 with no value). Over amorphous materials of all sorts, they were 1% high and 2% for 50 bond lengths, and 1% high and 13% for 53 coordination numbers. No formation energy or thermal conductivity was compared.", "properties": {"density": {"bar": "met", "least_change_taken_as_resolved": "12%"}, "Young's modulus": {"bar": "missed, with an error in a change of 21% (23% among films), against a bar of 11% and 64% for predicting no change", "least_change_taken_as_resolved": "26%"}, "refractive index": {"bar": "missed, with an error in a change of 4.1% among films, against a bar of 3.5% and 19% for predicting no change", "least_change_taken_as_resolved": "7%"}, "dielectric constant κ": {"bar": "missed, with an error in a change of 37% (45% among films), against a bar of 15% and 90% for predicting no change", "least_change_taken_as_resolved": "57%"}, "Tauc gap": {"bar": "missed, with an error in a change of 23%, against a bar of 9% and 39% for predicting no change", "least_change_taken_as_resolved": "26%"}, "mean bond length": {"bar": "missed, with an error in a change of 2.7% among films, against a bar of 2% and 22% for predicting no change", "least_change_taken_as_resolved": "4%"}, "mean coordination number": {"bar": "missed, with an error in a change of 13% (15% among films), against a bar of 10% and 69% for predicting no change", "least_change_taken_as_resolved": "17%"}}}, "density_g_per_cm3": {"mean": 2.677, "standard_error": 0.071, "cells": 6}, "youngs_modulus_gpa": {"mean": 64.666, "standard_error": 4.554, "cells": 4}, "refractive_index": {"mean": 1.574, "standard_error": 0.021, "cells": 4}, "static_dielectric_constant": {"mean": 5.61, "standard_error": 0.184, "cells": 4}, "tauc_gap_ev": {"mean": 5.722, "standard_error": 0.068, "cells": 4}, "mean_coordination": {"mean": 4.227, "standard_error": 0.039, "cells": 6}, "mean_bond_length_angstrom": {"mean": 1.737, "standard_error": 0.009, "cells": 6}, "formation_energy_ev_per_atom": {"mean": -3.072, "standard_error": 0.003, "cells": 6}, "reuss_lower_bound_on_youngs_modulus_gpa": 56.714, "neighbours": {"Al": {"O": {"number": 4.071, "median_distance_angstrom": 1.759}}, "O": {"Al": {"number": 0.435, "median_distance_angstrom": 1.759}, "Si": {"number": 1.346, "median_distance_angstrom": 1.62}, "Zr": {"number": 0.445, "median_distance_angstrom": 2.067}}, "Si": {"O": {"number": 4.008, "median_distance_angstrom": 1.62}}, "Zr": {"O": {"number": 5.303, "median_distance_angstrom": 2.067}}}, "spectrum": {"note": "Near and below the gap it includes the defect states that so fast a quench leaves.", "photon_energy_ev": [4.7, 5.2, 5.7, 6.2, 6.7, 7.2, 7.7, 8.2, 8.7], "epsilon_2": [0.0, 0.0, 0.009, 0.087, 0.319, 0.628, 0.953, 1.149, 1.304]}, "notes_on_the_results": {"remarks": ["Cell 4 gave no elastic constants. They came out unstable, which this method's noise can cause.", "Cell 6 gave no elastic constants. They came out unstable, which this method's noise can cause.", "HSE06's highest filled and lowest empty levels at Γ, which may be a defect's, lie 5.75, 5.70, 5.07, 5.32 eV apart in the cells. It puts the six levels on each side of the gap 1.25 eV further apart, on average, than r²SCAN does.", "Tauc's line is fitted to the cells' mean r²SCAN spectrum of independent electrons, raised by that much, where α is 30,000 to 200,000 cm⁻¹. α first reaches 10,000 cm⁻¹ at 6.10 eV and 100,000 cm⁻¹ at 7.10 eV.", "The cells' own indices are 1.613, 1.522, 1.603, 1.555, and those cells' mean density is 2.682 g/cm³."]}, "run_times": ["melt and quench on the learned potential PET-MAD-S 1.6 (with VASP's single points, to correct its pressure), 6 runs (99 to 101 atoms): 4,527 to 10,462 s each on 4 vCPUs (AMD EPYC).", "r²SCAN+rVV10 relaxation in VASP, 6 runs (99 to 101 atoms): 376 to 581 s each on 16 vCPUs (AMD EPYC, Intel Xeon).", "r²SCAN response to a field in VASP, 4 runs (99 to 101 atoms): 885 to 2,174 s each on 16 vCPUs (AMD EPYC, Intel Xeon).", "r²SCAN response to a field in VASP (again, by damped steps, as the Born charges had missed their sum rule), 2 runs (99 to 101 atoms): 2,501 to 3,018 s each on 16 vCPUs (AMD EPYC).", "r²SCAN+rVV10 force constants in VASP, 4 runs (99 to 101 atoms): 463 to 2,223 s each on 16 vCPUs (AMD EPYC, Intel Xeon).", "r²SCAN+rVV10 elastic constants in VASP, 4 runs (99 to 101 atoms): 698 to 1,278 s each on 16 vCPUs (AMD EPYC, Intel Xeon).", "HSE06 levels in VASP, 4 runs (99 to 101 atoms): 152 to 417 s each on 16 vCPUs (AMD EPYC).", "r²SCAN optical spectrum in VASP, 4 runs (99 to 101 atoms): 502 to 948 s each on 16 vCPUs (AMD EPYC, Intel Xeon).", "r²SCAN+rVV10 elastic constants in VASP, with no result, 2 runs: 1,291 to 1,308 s each on 16 vCPUs (AMD EPYC)."]}